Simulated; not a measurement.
{"material": "amorphous SiO₂/largely crystalline HfO₂ with an oxide layer of 75% Zr and 25% Hg", "family": "dipole layers between amorphous silica and largely crystalline hafnia", "design": {"dopant": "Zr", "codopant": "Hg", "share": 25}, "added_cations_1e14_per_cm2": {"Hg": 1.81, "Zr": 5.44}, "method": "Learned potentials made this structure. NEP89 quenched the two films, and PET-MAD relaxed them, and then, with every mass set to 25 u, melted the middle of the stack at 5000 K, held it at 3200 K for 4.5 ps, cooled it to 1400 K in 9 ps and then to 100 K, and relaxed it. r²SCAN at 500 eV (PAW, Γ point, dipole correction) then relaxed it for up to 12 steps, towards 0.12 eV/Å. Atoms tagged 0 stayed where the potentials put them, and those tagged 2 moved as one body. The undoped stacks' and crystalline oxides' values were calculated beforehand in the DFT code, with the same PAW files. A threshold shift is the vacuum step of a blank, which is the same stack with a layer of HfO₂, less this stack's.", "check_against_measurements": "This method missed its check: for six elements, differences between mean shifts were 0.32 V off, where 0.25 was allowed and predicting no change gives 0.44. That supports a large change's direction, and not its size. The other quantities are unchecked. No measured shift was compared for Hg. No measured shift was compared for Zr.", "limits": "There is no silicon channel, gate metal or fixed charge, and the layer was put at the interface by hand. The potentials have no explicit long-range electrostatics. PET-MAD's energies favour large dipoles more than r²SCAN's do, so it probably exaggerates differences between layers. The slab's free faces can set its gap. The melt's height is fixed by an assumed volume for each oxide, which the added thickness mostly repeats.", "note": "This is one small glass. Its step scatters from glass to glass by 0.6 to 1.2 V, depending on the layer, so only the mean of many is a prediction. A state's shares are as the DFT code divides it among the atoms, and another division would give other shares.", "zero_of_the_shifts": "The blank only adds HfO₂ to HfO₂, which should shift nothing, yet its vacuum step lies 0.26 ± 0.05 V from that of the stack with no layer, for an unknown cause. So the zero of these shifts is unsure by about that much, and those from the blank were mostly more negative than the measured ones.", "threshold_shift_of_all_cells_V": {"mean": -0.465, "standard_error": 0.078, "cells": 104, "mean_from_the_stack_with_no_layer": -0.166}, "r2SCAN": {"vacuum_step_hafnia_less_silica_eV": -1.35, "slab_gap_eV": 0.284, "highest_filled_state_shares": {"O": 0.88, "Si": 0.01, "Hf": 0.02, "Zr": 0.01, "Hg": 0.08}, "lowest_empty_state_shares": {"O": 0.68, "Si": 0.01, "Hf": 0.01, "Zr": 0.01, "Hg": 0.29}, "threshold_shift_V": -0.427, "largest_force_left_eV_per_angstrom": 0.739, "dopants": {"Hg": {"effective_coordination_number": 2.46, "oxygen_bond_angstrom": 2.282, "share_of_its_oxygens_on_Si": 0.83, "share_of_its_oxygens_on_Hf": 0.33}, "Zr": {"effective_coordination_number": 5.31, "oxygen_bond_angstrom": 2.092, "share_of_its_oxygens_on_Si": 0.57, "share_of_its_oxygens_on_Hf": 0.46}}, "Si_O_Si_bridges": 37, "oxygens_on_one_Si": 23, "O_O_bonds": 0}, "structure_from_the_learned_potentials": {"cell_angstrom": [10.5, 10.5, 30.0], "elements": "O O Si O Si Si Si O O O O Si O O O O O O O Si O Si O Si O Si Si O O Si O Si O O O O O Si O O Si O Si Si O O Si O O O O Si Si O O O Si O Si O O O O O O O O Si O Si Si O O O O O Hf O O Hf Hf Hf O O Hf O O O O O Hf O O Hf Hf Hf Hf O O O O O Hf O Hf O O O Hf O O O O O O O Hf Hf Hf Hf Hf O Hf Hf O O O O O O Hf O O Hf O O O Hf O O Hf O O O O Zr O Zr O Hg Zr O O O O O O O O O O Zr Hg Zr Zr O", "tags": "1010111001001001011010101001001001000011101110100000010011100111011000101121211111112112222112121211112112212112222211111121211111112111122111111111111111111111111111", "positions_angstrom": [[3.437, 1.382, 10.304], [4.858, 1.587, 7.907], [4.95, 6.801, 9.832], [4.294, 5.002, 6.986], [9.182, 1.525, 11.073], [2.766, 1.312, 11.827], [6.539, 9.556, 18.305], [9.667, 4.363, 6.39], [8.791, 8.791, 8.533], [2.28, 9.166, 13.924], [9.619, 6.216, 8.053], [8.195, 3.984, 7.011], [3.85, 5.999, 10.692], [8.882, 0.385, 5.439], [7.023, 5.058, 6.655], [3.981, 0.846, 12.815], [2.601, 3.229, 6.174], [7.847, 9.208, 11.907], [9.239, 0.301, 10.051], [2.325, 1.642, 6.275], [7.177, 9.785, 16.759], [7.65, 1.052, 6.285], [1.942, 9.811, 18.36], [9.894, 7.629, 8.79], [5.299, 9.185, 12.729], [5.708, 5.776, 7.243], [1.197, 8.036, 6.514], [8.826, 5.02, 10.962], [0.794, 8.129, 8.111], [0.125, 5.529, 6.96], [5.982, 7.552, 10.851], [8.999, 10.402, 8.539], [2.305, 1.253, 7.878], [3.33, 5.694, 13.148], [0.942, 1.291, 5.532], [7.701, 0.554, 7.837], [5.988, 5.991, 8.83], [3.509, 1.893, 8.785], [9.303, 0.856, 12.532], [10.348, 8.87, 12.808], [2.676, 6.243, 11.8], [0.524, 9.231, 5.661], [6.511, 8.288, 12.235], [4.587, 2.074, 15.797], [10.136, 2.733, 10.485], [8.339, 3.732, 8.608], [0.861, 9.485, 17.127], [3.242, 3.494, 8.794], [4.696, 9.592, 7.351], [5.389, 7.23, 6.581], [7.774, 2.646, 6.232], [4.857, 0.524, 6.65], [4.173, 8.086, 7.258], [10.003, 7.352, 10.391], [3.883, 7.493, 8.752], [3.593, 0.827, 5.666], [8.78, 3.657, 10.155], [4.323, 2.705, 17.282], [1.492, 9.118, 12.539], [1.544, 5.079, 7.62], [6.196, 0.616, 5.751], [7.828, 2.469, 10.877], [2.303, 2.745, 12.382], [10.135, 8.587, 17.712], [0.556, 6.672, 5.893], [1.682, 0.056, 11.775], [2.083, 7.802, 11.764], [10.387, 0.167, 6.019], [2.803, 8.039, 6.398], [2.924, 4.26, 7.389], [8.966, 9.794, 12.93], [10.269, 0.291, 7.629], [5.05, 2.855, 21.242], [8.396, 1.023, 21.71], [6.057, 4.566, 22.738], [6.48, 0.843, 18.553], [1.782, 6.312, 23.714], [2.989, 7.993, 19.985], [0.804, 5.873, 14.094], [1.317, 6.294, 20.086], [6.461, 5.914, 18.205], [1.302, 9.824, 20.256], [6.205, 1.881, 15.549], [8.438, 8.068, 21.696], [9.467, 1.063, 23.492], [4.976, 6.346, 21.304], [2.935, 4.583, 19.93], [6.055, 1.065, 22.745], [8.253, 2.813, 23.839], [3.112, 8.063, 23.676], [6.945, 6.318, 22.119], [8.362, 9.89, 14.449], [1.924, 6.317, 18.166], [1.782, 9.809, 23.718], [4.05, 8.075, 21.832], [6.945, 2.814, 22.12], [8.599, 4.907, 15.773], [8.251, 6.307, 23.835], [7.986, 4.593, 17.89], [0.442, 4.55, 20.611], [7.334, 6.004, 20.105], [9.884, 2.691, 19.364], [9.469, 4.564, 23.479], [1.076, 1.158, 20.823], [5.271, 2.348, 19.109], [3.108, 1.061, 23.665], [0.03, 2.805, 22.776], [4.486, 6.464, 17.718], [6.945, 9.815, 22.123], [8.456, 4.475, 21.757], [2.51, 6.299, 21.871], [8.25, 9.809, 23.845], [0.03, 6.311, 22.779], [0.029, 9.809, 22.787], [6.054, 8.065, 22.746], [0.742, 4.558, 24.552], [4.007, 4.613, 21.818], [4.035, 1.064, 21.826], [7.935, 0.988, 15.806], [8.958, 4.53, 19.732], [3.307, 4.666, 17.817], [5.256, 4.355, 18.782], [9.467, 8.063, 23.488], [9.076, 8.203, 19.488], [3.11, 4.565, 23.664], [9.834, 10.124, 19.728], [3.634, 1.432, 19.836], [2.608, 9.792, 21.883], [1.75, 3.128, 18.032], [7.241, 7.875, 18.168], [3.371, 8.108, 18.009], [5.017, 9.821, 21.316], [0.742, 1.064, 24.561], [8.508, 1.152, 19.457], [10.382, 4.662, 16.68], [7.382, 9.61, 19.845], [8.858, 5.159, 13.667], [1.781, 2.81, 23.712], [0.741, 8.058, 24.559], [8.906, 1.25, 17.503], [1.467, 2.896, 20.032], [4.963, 9.206, 18.326], [6.813, 5.983, 16.105], [2.626, 2.898, 21.895], [0.558, 0.357, 16.377], [0.814, 6.391, 16.033], [3.962, 0.607, 15.66], [4.15, 9.674, 14.285], [4.028, 3.171, 14.752], [5.294, 2.564, 12.705], [0.249, 2.469, 16.635], [7.29, 2.799, 20.065], [9.824, 6.295, 19.257], [8.878, 2.794, 15.499], [7.074, 7.39, 13.48], [5.266, 8.424, 15.413], [1.865, 8.322, 16.433], [1.129, 2.804, 15.004], [9.273, 6.853, 15.726], [0.426, 8.04, 20.597], [1.295, 5.389, 11.517], [7.183, 7.917, 15.485], [7.12, 4.277, 12.971], [2.331, 4.119, 14.043], [10.093, 6.162, 12.095], [2.534, 5.097, 15.981]]}, "structure_after_r2SCAN": {"cell_angstrom": [10.5, 10.5, 30.0], "elements": "O O Si O Si Si Si O O O O Si O O O O O O O Si O Si O Si O Si Si O O Si O Si O O O O O Si O O Si O Si Si O O Si O O O O Si Si O O O Si O Si O O O O O O O O Si O Si Si O O O O O Hf O O Hf Hf Hf O O Hf O O O O O Hf O O Hf Hf Hf Hf O O O O O Hf O Hf O O O Hf O O O O O O O Hf Hf Hf Hf Hf O Hf Hf O O O O O O Hf O O Hf O O O Hf O O Hf O O O O Zr O Zr O Hg Zr O O O O O O O O O O Zr Hg Zr Zr O", "tags": "1010111001001001011010101001001001000011101110100000010011100111011000101121211111112112222112121211112112212112222211111121211111112111122111111111111111111111111111", "positions_angstrom": [[3.526, 1.344, 10.266], [4.858, 1.587, 7.907], [4.954, 6.825, 9.779], [4.294, 5.002, 6.986], [9.014, 1.516, 11.125], [2.792, 1.323, 11.725], [6.215, 9.66, 17.984], [9.667, 4.363, 6.39], [8.791, 8.791, 8.533], [2.538, 9.125, 13.722], [9.619, 6.216, 8.053], [8.195, 3.984, 7.011], [3.948, 5.918, 10.641], [8.882, 0.385, 5.439], [7.023, 5.058, 6.655], [4.053, 0.99, 12.704], [2.601, 3.229, 6.174], [8.098, 8.882, 11.804], [9.133, 0.335, 10.067], [2.325, 1.642, 6.275], [6.913, 9.957, 16.472], [7.65, 1.052, 6.285], [1.53, 9.814, 17.938], [9.894, 7.629, 8.79], [5.72, 9.614, 12.666], [5.708, 5.776, 7.243], [1.197, 8.036, 6.514], [8.674, 5.051, 10.908], [0.794, 8.129, 8.111], [0.125, 5.529, 6.96], [5.872, 7.737, 10.76], [8.999, 10.402, 8.539], [2.305, 1.253, 7.878], [3.354, 5.704, 13.045], [0.942, 1.291, 5.532], [7.701, 0.554, 7.837], [5.988, 5.991, 8.83], [3.509, 1.893, 8.785], [9.133, 0.785, 12.563], [10.508, 8.896, 12.794], [2.714, 6.233, 11.666], [0.524, 9.231, 5.661], [6.547, 8.38, 12.096], [4.505, 2.145, 15.462], [9.968, 2.742, 10.615], [8.339, 3.732, 8.608], [0.453, 9.462, 16.712], [3.242, 3.494, 8.794], [4.696, 9.592, 7.351], [5.389, 7.23, 6.581], [7.774, 2.646, 6.232], [4.857, 0.524, 6.65], [4.173, 8.086, 7.258], [10.05, 7.344, 10.385], [3.883, 7.493, 8.752], [3.593, 0.827, 5.666], [8.64, 3.657, 10.176], [4.268, 2.888, 16.897], [1.622, 9.097, 12.415], [1.544, 5.079, 7.62], [6.196, 0.616, 5.751], [7.65, 2.484, 10.932], [2.188, 2.731, 12.17], [9.678, 8.624, 17.292], [0.556, 6.672, 5.893], [1.75, 0.041, 11.67], [2.166, 7.794, 11.587], [10.387, 0.167, 6.019], [2.803, 8.039, 6.398], [2.924, 4.26, 7.389], [9.054, 9.654, 12.869], [10.269, 0.291, 7.629], [4.758, 2.918, 20.901], [8.094, 1.068, 21.327], [5.757, 4.64, 22.372], [6.197, 0.896, 18.309], [1.482, 6.386, 23.349], [2.668, 8.089, 19.596], [0.569, 5.749, 13.82], [1.035, 6.331, 19.728], [6.156, 5.958, 17.878], [0.996, 9.829, 19.887], [6.097, 1.837, 15.081], [8.144, 8.151, 21.341], [9.168, 1.137, 23.127], [4.694, 6.419, 20.916], [2.63, 4.674, 19.583], [5.756, 1.139, 22.38], [7.954, 2.887, 23.474], [2.812, 8.138, 23.31], [6.645, 6.392, 21.754], [8.346, 9.637, 14.343], [1.65, 6.36, 17.787], [1.483, 9.883, 23.353], [3.755, 8.15, 21.478], [6.646, 2.888, 21.754], [8.323, 4.81, 15.59], [7.952, 6.382, 23.469], [7.667, 4.571, 17.597], [0.159, 4.598, 20.275], [7.135, 6.253, 19.705], [9.632, 2.731, 19.017], [9.169, 4.638, 23.114], [0.784, 1.175, 20.419], [5.024, 2.435, 18.803], [2.808, 1.135, 23.3], [-0.269, 2.879, 22.411], [4.201, 6.53, 17.394], [6.646, 9.889, 21.757], [8.137, 4.585, 21.382], [2.228, 6.386, 21.504], [7.951, 9.883, 23.48], [-0.27, 6.385, 22.413], [-0.27, 9.883, 22.422], [5.755, 8.139, 22.381], [0.443, 4.632, 24.187], [3.721, 4.688, 21.467], [3.736, 1.125, 21.473], [7.878, 0.963, 15.431], [8.714, 4.561, 19.398], [3.086, 4.721, 17.525], [4.977, 4.46, 18.578], [9.168, 8.138, 23.123], [8.726, 8.153, 19.208], [2.81, 4.639, 23.299], [9.513, 10.115, 19.337], [3.35, 1.546, 19.457], [2.309, 9.85, 21.511], [1.56, 3.129, 17.698], [6.92, 7.922, 17.625], [3.058, 8.174, 17.643], [4.722, 9.894, 20.942], [0.442, 1.138, 24.196], [8.25, 1.203, 19.138], [10.132, 4.617, 16.456], [7.05, 9.548, 19.472], [8.437, 5.255, 13.511], [1.482, 2.884, 23.347], [0.441, 8.132, 24.194], [8.63, 1.357, 17.179], [1.21, 2.928, 19.7], [4.648, 9.275, 17.954], [6.575, 5.971, 15.813], [2.334, 2.961, 21.529], [0.111, 0.327, 15.934], [0.633, 6.304, 15.773], [3.811, 0.698, 15.507], [4.308, 9.831, 14.129], [3.991, 3.233, 14.359], [5.506, 2.625, 12.552], [0.061, 2.481, 16.366], [7.027, 2.884, 19.721], [9.576, 6.308, 18.828], [8.725, 2.81, 15.146], [6.73, 7.313, 13.307], [5.168, 8.422, 15.214], [1.447, 8.295, 16.038], [1.055, 2.792, 14.782], [9.061, 6.786, 15.41], [0.092, 8.058, 20.231], [1.34, 5.363, 11.4], [7.087, 7.995, 15.474], [6.286, 5.243, 12.912], [2.156, 4.102, 13.718], [10.047, 6.075, 11.954], [2.317, 5.076, 15.671]]}, "run_times": ["melt and quench of 2 cells with the learned potential PET-MAD, 64 runs (166 atoms): 2,075 to 6,027 s each on 4 vCPUs (AMD EPYC, Intel Xeon).", "r²SCAN relaxation, 120 runs (166 atoms): 161 to 1,134 s each on 16 vCPUs (AMD EPYC, Intel Xeon).", "HSE06 single point, 3 runs (166 atoms): 475 to 554 s each on 16 vCPUs (AMD EPYC)."]}